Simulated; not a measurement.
{"formula": "KAcTiO4", "space_group": "P4/nmm", "property": "relaxed structure and formation energy", "method": {"name": "r²SCAN", "program": "dft", "known_error": "On oxides and halides in our tests, it missed measured formation enthalpies by 0.07 eV per atom and volumes by 1% on average."}, "notes": ["A learned potential took the relaxation's first steps, and DFT finished it. No distortion of lower symmetry was looked for, except any that an order of spins or orbitals brings, so the crystal may be unstable against one.", "The values with spin–orbit coupling rest on a further run, with no atom moved. All the others leave it out.", "The hull is built from a list of measured and predicted phases of these elements, in the same method. Most of those were relaxed by a learned potential and then loosely by DFT, which in a few left the potential's cell as it was.", "In our tests the cohesive energies of 22 transition metals missed by 0.4 eV per atom on average, and a compound carries its elements' errors in proportion.", "A label such as O1 counts that element's sites, in the structure's order.", "The formation energy is relative to bcc K, fcc Ac, ω-Ti (lower in r²SCAN than its usual form) and O₂ molecules.", "Our list of phases has no other structure of this formula, so none was compared.", "Actinium has no stable isotope, so this crystal is radioactive.", "The gap in r²SCAN is typically 20 to 30% too narrow, by our tests."], "values": {"formation_energy_eV_per_atom": -3.245, "energy_above_hull_meV_per_atom": 0, "cohesive_energy_eV_per_atom": 6.16, "band_gap_eV": 2.89, "gap_is_direct": false, "least_direct_gap_eV": 3.0, "density_g_per_cm3": 6.07, "volume_Å3_per_atom": 14.77, "magnetic_order": "none", "formation_energy_with_spin_orbit_eV_per_atom": -3.243, "band_gap_with_spin_orbit_eV": 2.84, "least_direct_gap_with_spin_orbit_eV": 2.89, "dimensions_of_bonding": 3, "is_polar": false, "nearest_neighbours_Å": {"Ti–O": 1.73, "Ac–O": 2.53, "K–O": 2.74}, "neighbours": {"K": "9 O (4 at 2.74, 1 at 2.76 and 4 at 3.07 Å)", "Ac": "9 O (1 at 2.53, 4 at 2.62 and 4 at 2.78 Å)", "Ti": "6 O (1 at 1.73, 4 at 1.98 and 1 at 2.70 Å) [TiO₅ square pyramid]", "O1": "5 Ac (1 at 2.53 and 4 at 2.78 Å) and 1 Ti at 2.70 Å", "O2": "1 Ti at 1.73 Å and 5 K (4 at 2.74 and 1 at 2.76 Å)", "O3": "2 Ti at 1.98 Å (155° apart), 2 Ac at 2.62 Å and 2 K at 3.07 Å"}, "shortest_distances_of_other_pairs_Å": {"K–Ti": 3.36, "Ac–Ti": 3.5, "K–K": 3.73, "Ac–Ac": 3.86, "Ti–Ti": 3.86}, "lowest_mixture_of_other_formulas": [{"formula": "K2Ac2Ti3O10", "space_group": "I4/mmm", "share_of_atoms": 0.607, "formation_energy_eV_per_atom": -3.333, "structure_is_by_analogy": true}, {"formula": "K2TiO3", "space_group": "Cmcm", "share_of_atoms": 0.214, "formation_energy_eV_per_atom": -2.655, "structure_is_from": "the Materials Project"}, {"formula": "Ac2O3", "space_group": "P-3m1", "share_of_atoms": 0.179, "formation_energy_eV_per_atom": -3.6, "structure_is_from": "the Materials Project"}], "energy_above_that_mixture_meV_per_atom": -9}, "structure": {"origin_choice": 2, "cell": {"a": 3.859, "c": 13.887}, "sites": [["K", "2c", 0.25, 0.25, 0.0913], ["Ac", "2c", 0.25, 0.25, 0.3907], ["Ti", "2c", 0.25, 0.25, 0.7676], ["O", "2c", 0.25, 0.25, 0.5729], ["O", "2c", 0.25, 0.25, 0.8924], ["O", "4f", 0.75, 0.25, 0.263]], "relaxed_in": "r²SCAN", "before_relaxation": {"source": "a guess, made by putting other elements into another crystal's structure, and relaxing or resizing it with learned potentials", "space_group": "P4/nmm", "origin_choice": 2, "cell": {"a": 3.865, "c": 13.798}, "sites": [["K", "2c", 0.25, 0.25, 0.0924], ["Ac", "2c", 0.25, 0.25, 0.3927], ["Ti", "2c", 0.25, 0.25, 0.7639], ["O", "2c", 0.25, 0.25, 0.5731], ["O", "2c", 0.25, 0.25, 0.8899], ["O", "4f", 0.75, 0.25, 0.2674]]}}, "notes_on_the_results": {"notes": ["Through its 9 O, Ac shares faces with 4 Ac and 4 Ti, edges with 4 Ac, and corners with 4 Ac and 1 Ti. Through its 6 O, Ti shares faces with 4 Ac, and corners with 1 Ac and 4 Ti (Ti–O–Ti 155°). That count leaves out K.", "The relaxed crystal is itself among the listed phases, one built by analogy with a form of KLaTiO₄.", "No moments survive from a start with parallel spins.", "The band gap is indirect, from a point near k = (0.2, 0.03, 0.03) to Γ. The least direct gap lies at Γ. Here k is in the reciprocal axes of the conventional cell."]}, "run_times": {"relaxation_and_ground_state": ["The learned potential PET-MAD, first guess at the structure, which DFT may not use (14 atoms): 11 s on 4 vCPUs (Intel Xeon).", "r²SCAN single point, 3 runs (14 atoms): from 11 s (32 k-points) to 37 s (50 k-points, spin-polarised) on 4 vCPUs (Intel Xeon), summing to 70 s.", "r²SCAN relaxation (14 atoms, 50 k-points, 10 steps): 2.1 min on 4 vCPUs (Intel Xeon).", "r²SCAN single point with band energies, 3 runs (14 atoms, 50 k-points): from 19 s (bands at 15 k-points) to 25 s (bands at 41 k-points) on 4 vCPUs (Intel Xeon), summing to 65 s.", "r²SCAN+SOC single point with band energies (14 atoms, 32 k-points, bands at 11 k-points): 37 s on 16 vCPUs (Intel Xeon).", "Together these used 28 vCPU-minutes."]}}